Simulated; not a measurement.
{"series": "Capture at the (0/-1) level of defects on a site of La in hexagonal La₂O₃", "what_changes": "the atom that is put in", "about": "These values are gathered from the members' own records, and the series may have further members that aren't given here. A pair of members is compared in the methods that have both. The methods disagree on it if two put it in opposite orders, each by more than any stated margin, and it's otherwise too close to tell if one is within that margin. Signs are counted likewise. A percentage is null where the mean size is within the margin. Agreement between methods doesn't show that they're right.", "quantities": [{"quantity": "the level above the valence band, in eV", "methods_and_checks": ["DFT, in supercells of 120 to 224 sites, with the screened hybrid HSE06, r²SCAN with 1/ε∞ of exact exchange (DD-r²SCAN), the middle-range hybrid HISS and plain r²SCAN. Each has its own band edges and its own curves, along the line between the two charges' minima. A small v is a vacancy. HSE06's levels passed their lab check, missing 55 measured ones, mostly in Si, Ge and GaN, by 0.13 eV on average (10% of the gap), while HISS's and r²SCAN's failed it. HSE06's differences within a host missed by 0.14 eV, nearly their own mean size, its only three in oxides were about 0.4 eV too shallow, and no gate oxide or silicon nitride was checked."], "members": [{"member": "Al_La", "note": "Its own record has further notes. The carrier lies on a few of the host's atoms, with much of it far from the defect. So this is probably the host's own polaron, held at most by the defect's charge and strain.", "HSE06": 4.81, "DD-r²SCAN": 5.32, "HISS": 5.47, "r²SCAN": 4.05}, {"member": "Sc_La", "note": "Its own record has further notes. The carrier lies on a few of the host's atoms, with much of it far from the defect. So this is probably the host's own polaron, held at most by the defect's charge and strain.", "HSE06": 4.88, "DD-r²SCAN": 5.4, "HISS": 5.55, "r²SCAN": 4.12}, {"member": "V_La", "note": "Its own record has further notes.", "HSE06": 4.27, "DD-r²SCAN": 4.67, "HISS": 4.7, "r²SCAN": 3.7}, {"member": "Cr_La", "note": "Its own record has further notes.", "HSE06": 2.92, "DD-r²SCAN": 3.45, "HISS": 3.35, "r²SCAN": 2.52}, {"member": "Mn_La", "note": "Its own record has further notes.", "HSE06": 2.3, "DD-r²SCAN": 2.6, "HISS": 2.57, "r²SCAN": 1.93}, {"member": "Fe_La", "note": "Its own record has further notes.", "HSE06": 3.1, "DD-r²SCAN": 3.71, "HISS": 3.4, "r²SCAN": 2.68}, {"member": "Co_La", "HSE06": 2.1, "DD-r²SCAN": 2.55, "HISS": 2.32, "r²SCAN": 1.78}, {"member": "Ni_La", "note": "Its own record has further notes.", "HSE06": 1.66, "DD-r²SCAN": 2.01, "HISS": 1.87, "r²SCAN": 1.4}, {"member": "Cu_La", "note": "Its own record has further notes. In Cu_La(0), Cu has left its site. In Cu_La(-1), Cu has left its site.", "HSE06": 1.51, "DD-r²SCAN": 1.84, "HISS": 1.8, "r²SCAN": 1.26}, {"member": "Zn_La", "note": "Its own record has further notes. The search for starts, in HSE06 or r²SCAN, met a state well under its own lowest Zn_La(0), at this charge or another, in which the host had rearranged further or another defect had formed. That state wasn't taken as a start.", "HSE06": 0.76, "DD-r²SCAN": 1.31, "HISS": 1.33}, {"member": "Sr_La", "note": "Its own record has further notes. The search for starts, in HSE06 or r²SCAN, met a state well under its own lowest Sr_La(0), at this charge or another, in which the host had rearranged further or another defect had formed. That state wasn't taken as a start.", "HSE06": 0.48, "DD-r²SCAN": 1.0, "HISS": 1.03}, {"member": "Y_La", "note": "Its own record has further notes. The carrier lies on a few of the host's atoms, with much of it far from the defect. So this is probably the host's own polaron, held at most by the defect's charge and strain.", "HSE06": 4.96, "DD-r²SCAN": 5.48, "HISS": 5.63, "r²SCAN": 4.19}, {"member": "Zr_La", "HSE06": 4.76, "DD-r²SCAN": 5.34, "HISS": 5.45, "r²SCAN": 4.03}, {"member": "Sn_La", "note": "0 is never the stable charge.", "HSE06": 2.64, "DD-r²SCAN": 3.24, "HISS": 3.3, "r²SCAN": 2.01}, {"member": "Sb_La", "note": "-1 is never the stable charge.", "HSE06": 4.57, "DD-r²SCAN": 5.06, "HISS": 5.21, "r²SCAN": 3.89}, {"member": "Hf_La", "note": "Its own record has further notes. The carrier lies on a few of the host's atoms, with much of it far from the defect. So this is probably the host's own polaron, held at most by the defect's charge and strain.", "HSE06": 4.86, "DD-r²SCAN": 5.43, "HISS": 5.55, "r²SCAN": 4.12}]}, {"quantity": "the mean of the two charges' relaxation energies, in eV", "methods_and_checks": ["DFT, in supercells of 120 to 224 sites, with the screened hybrid HSE06, r²SCAN with 1/ε∞ of exact exchange (DD-r²SCAN), the middle-range hybrid HISS and plain r²SCAN. Each has its own band edges and its own curves, along the line between the two charges' minima. A small v is a vacancy. These missed their lab check: 20 in HSE06, mostly in GaN, were too large by 0.17 eV on average (53% of their mean), as an offset and not a factor, though changes within a host were good to 28%."], "members": [{"member": "Al_La", "note": "Its own record has further notes. The carrier lies on a few of the host's atoms, with much of it far from the defect. So this is probably the host's own polaron, held at most by the defect's charge and strain. HSE06's, DD-r²SCAN's, HISS's and r²SCAN's rest on an extended curve.", "HSE06": 0.97, "DD-r²SCAN": 1.03, "HISS": 1.03}, {"member": "Sc_La", "note": "Its own record has further notes. The carrier lies on a few of the host's atoms, with much of it far from the defect. So this is probably the host's own polaron, held at most by the defect's charge and strain. HSE06's, DD-r²SCAN's, HISS's and r²SCAN's rest on an extended curve.", "HSE06": 0.92, "DD-r²SCAN": 0.98, "HISS": 0.97, "r²SCAN": 0.81}, {"member": "V_La", "note": "Its own record has further notes. HSE06's, DD-r²SCAN's, HISS's and r²SCAN's rest on an extended curve.", "HSE06": 1.83, "DD-r²SCAN": 2.07, "HISS": 2.12, "r²SCAN": 1.63}, {"member": "Cr_La", "note": "Its own record has further notes.", "HSE06": 1.81, "DD-r²SCAN": 1.89, "HISS": 1.95, "r²SCAN": 1.58}, {"member": "Mn_La", "note": "Its own record has further notes. r²SCAN's rests on an extended curve.", "DD-r²SCAN": 2.23, "HISS": 2.38, "r²SCAN": 1.9}, {"member": "Fe_La", "note": "Its own record has further notes.", "HSE06": 1.56, "DD-r²SCAN": 1.62, "HISS": 1.67, "r²SCAN": 1.38}, {"member": "Co_La", "HSE06": 1.28, "DD-r²SCAN": 1.33, "HISS": 1.39}, {"member": "Ni_La", "note": "Its own record has further notes.", "HSE06": 1.33, "DD-r²SCAN": 1.4, "HISS": 1.46, "r²SCAN": 1.1}, {"member": "Cu_La", "note": "Its own record has further notes. In Cu_La(0), Cu has left its site. In Cu_La(-1), Cu has left its site.", "HSE06": 1.25, "HISS": 1.39}, {"member": "Zn_La", "note": "Its own record has further notes. HSE06's and r²SCAN's rest on an extended curve.", "DD-r²SCAN": 1.13}, {"member": "Sr_La", "note": "Its own record has further notes. HSE06's and DD-r²SCAN's rest on an extended curve.", "HSE06": 1.02, "HISS": 1.13}, {"member": "Y_La", "note": "Its own record has further notes. The carrier lies on a few of the host's atoms, with much of it far from the defect. So this is probably the host's own polaron, held at most by the defect's charge and strain. HSE06's, DD-r²SCAN's, HISS's and r²SCAN's rest on an extended curve.", "HSE06": 0.89, "DD-r²SCAN": 0.95, "HISS": 1.02, "r²SCAN": 0.78}, {"member": "Zr_La", "note": "r²SCAN's rests on an extended curve.", "HSE06": 0.78, "DD-r²SCAN": 0.81, "HISS": 0.83, "r²SCAN": 0.63}, {"member": "Sn_La", "note": "0 is never the stable charge.", "HSE06": 1.27, "DD-r²SCAN": 1.31, "HISS": 1.4, "r²SCAN": 1.13}, {"member": "Sb_La", "note": "-1 is never the stable charge. HSE06's, DD-r²SCAN's, HISS's and r²SCAN's rest on an extended curve.", "HSE06": 1.94, "DD-r²SCAN": 2.06, "HISS": 2.11, "r²SCAN": 1.73}, {"member": "Hf_La", "note": "Its own record has further notes. The carrier lies on a few of the host's atoms, with much of it far from the defect. So this is probably the host's own polaron, held at most by the defect's charge and strain.", "HSE06": 0.69, "HISS": 0.72}]}, {"quantity": "the classical barrier to capturing an electron, in eV, where the level is in the gap and the curves give one under 2.5", "methods_and_checks": ["DFT, in supercells of 120 to 224 sites, with the screened hybrid HSE06, r²SCAN with 1/ε∞ of exact exchange (DD-r²SCAN), the middle-range hybrid HISS and plain r²SCAN. Each has its own band edges and its own curves, along the line between the two charges' minima. A small v is a vacancy. These missed their lab check: half of 16 in HSE06 were 0.12 to 2.3 eV where the measured activation energy is under 0.09, so a high one doesn't show that the real capture is slow."], "members": [{"member": "Al_La", "note": "Its own record has further notes. The carrier lies on a few of the host's atoms, with much of it far from the defect. So this is probably the host's own polaron, held at most by the defect's charge and strain. DD-r²SCAN's and r²SCAN's rest on an extended curve.", "HSE06": 0.07, "DD-r²SCAN": 0.02, "HISS": 0.09}, {"member": "Sc_La", "note": "Its own record has further notes. The carrier lies on a few of the host's atoms, with much of it far from the defect. So this is probably the host's own polaron, held at most by the defect's charge and strain. DD-r²SCAN's and r²SCAN's rest on an extended curve.", "HSE06": 0.08, "DD-r²SCAN": 0.02}, {"member": "V_La", "note": "Its own record has further notes. HSE06's, DD-r²SCAN's, HISS's and r²SCAN's rest on an extended curve.", "HSE06": 0.09, "DD-r²SCAN": 0.04}, {"member": "Cr_La", "note": "Its own record has further notes. HSE06's, DD-r²SCAN's, HISS's and r²SCAN's rest on an extended curve.", "HSE06": 0.07, "HISS": 0.09, "r²SCAN": 0.0}, {"member": "Mn_La", "note": "Its own record has further notes. HSE06's and r²SCAN's rest on an extended curve.", "HSE06": 0.06, "HISS": 0.09, "r²SCAN": 0.0}, {"member": "Fe_La", "note": "Its own record has further notes. HSE06's is 0.2 to 0.4, by where the extension begins. r²SCAN's rests on an extended curve.", "r²SCAN": 0.03}, {"member": "Co_La"}, {"member": "Ni_La", "note": "Its own record has further notes. HSE06's, DD-r²SCAN's, HISS's and r²SCAN's rest on an extended curve."}, {"member": "Cu_La", "note": "Its own record has further notes. In Cu_La(0), Cu has left its site. In Cu_La(-1), Cu has left its site."}, {"member": "Zn_La", "note": "Its own record has further notes. HSE06's is over 2.5."}, {"member": "Sr_La", "note": "Its own record has further notes. HSE06's is over 2.5."}, {"member": "Y_La", "note": "Its own record has further notes. The carrier lies on a few of the host's atoms, with much of it far from the defect. So this is probably the host's own polaron, held at most by the defect's charge and strain. DD-r²SCAN's, HISS's and r²SCAN's rest on an extended curve.", "DD-r²SCAN": 0.03}, {"member": "Zr_La", "HSE06": 0.02, "DD-r²SCAN": 0.0, "HISS": 0.04, "r²SCAN": 0.07}, {"member": "Sn_La", "note": "0 is never the stable charge."}, {"member": "Sb_La", "note": "-1 is never the stable charge. HSE06's, DD-r²SCAN's, HISS's and r²SCAN's rest on an extended curve."}, {"member": "Hf_La", "note": "Its own record has further notes. The carrier lies on a few of the host's atoms, with much of it far from the defect. So this is probably the host's own polaron, held at most by the defect's charge and strain.", "HSE06": 0.03, "DD-r²SCAN": 0.0, "HISS": 0.04, "r²SCAN": 0.09}]}, {"quantity": "the classical barrier to capturing a hole, in eV, where the level is in the gap and the curves give one under 2.5", "methods_and_checks": ["DFT, in supercells of 120 to 224 sites, with the screened hybrid HSE06, r²SCAN with 1/ε∞ of exact exchange (DD-r²SCAN), the middle-range hybrid HISS and plain r²SCAN. Each has its own band edges and its own curves, along the line between the two charges' minima. A small v is a vacancy. These missed their lab check: half of 16 in HSE06 were 0.12 to 2.3 eV where the measured activation energy is under 0.09, so a high one doesn't show that the real capture is slow."], "members": [{"member": "Al_La", "note": "Its own record has further notes. The carrier lies on a few of the host's atoms, with much of it far from the defect. So this is probably the host's own polaron, held at most by the defect's charge and strain. HSE06's is over 2.5."}, {"member": "Sc_La", "note": "Its own record has further notes. The carrier lies on a few of the host's atoms, with much of it far from the defect. So this is probably the host's own polaron, held at most by the defect's charge and strain. HSE06's is over 2.5."}, {"member": "V_La", "note": "Its own record has further notes."}, {"member": "Cr_La", "note": "Its own record has further notes. HSE06's is not found, as the level stops moving. DD-r²SCAN's, HISS's and r²SCAN's rest on an extended curve."}, {"member": "Mn_La", "note": "Its own record has further notes. HSE06's and r²SCAN's rest on an extended curve.", "HSE06": 0.05, "r²SCAN": 0.04}, {"member": "Fe_La", "note": "Its own record has further notes."}, {"member": "Co_La", "note": "HSE06's, DD-r²SCAN's, HISS's and r²SCAN's rest on an extended curve."}, {"member": "Ni_La", "note": "Its own record has further notes. HSE06's, DD-r²SCAN's, HISS's and r²SCAN's rest on an extended curve.", "HSE06": 0.03, "DD-r²SCAN": 0.08, "HISS": 0.03, "r²SCAN": 0.03}, {"member": "Cu_La", "note": "Its own record has further notes. In Cu_La(0), Cu has left its site. In Cu_La(-1), Cu has left its site.", "HSE06": 0.02, "DD-r²SCAN": 0.07, "HISS": 0.04, "r²SCAN": 0.02}, {"member": "Zn_La", "note": "Its own record has further notes. HSE06's, DD-r²SCAN's, HISS's and r²SCAN's rest on an extended curve.", "HSE06": 0.01, "DD-r²SCAN": 0.02, "HISS": 0.01}, {"member": "Sr_La", "note": "Its own record has further notes. HSE06's and DD-r²SCAN's rest on an extended curve.", "HSE06": 0.07, "DD-r²SCAN": 0.0, "HISS": 0.0}, {"member": "Y_La", "note": "Its own record has further notes. The carrier lies on a few of the host's atoms, with much of it far from the defect. So this is probably the host's own polaron, held at most by the defect's charge and strain. HSE06's is over 2.5."}, {"member": "Zr_La", "note": "HSE06's is over 2.5."}, {"member": "Sn_La", "note": "0 is never the stable charge. r²SCAN's rests on an extended curve."}, {"member": "Sb_La", "note": "-1 is never the stable charge."}, {"member": "Hf_La", "note": "Its own record has further notes. The carrier lies on a few of the host's atoms, with much of it far from the defect. So this is probably the host's own polaron, held at most by the defect's charge and strain. HSE06's is over 2.5."}]}]}